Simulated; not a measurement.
{"fragment": "CH3OH", "formula": "CH4O", "covered_by": "(CH3)3CN*, 5 in the cell, or 3.0 a nm²", "face": "Mo(321)", "about": "Part of a network of reactions for the thermal atomic layer deposition of Mo on itself. The slab was cut from the crystal at rev-vdW-DF2's lattice (a = 3.149 Å), and is 8.2 Å thick, with its lowest 45% of atoms held. It has narrow (110) terraces, between close-packed steps. In rev-vdW-DF2's tests of this slab with Cl, CO and an adatom, a finer k-mesh than the energies' moved an energy of adsorption by up to 0.02 eV (0.9%), a wider cell (where the site was the same) by 0.010 eV (0.5%), and more held layers by 0.007 eV (0.4%), where the percentages are of those energies' mean size.", "method": "Plane-wave PAW DFT in our DFT code. rev-vdW-DF2 made the structures and vibrations, from starts that learned potentials proposed, and r²SCAN+rVV10, optB88-vdW and RPBE are single points on those structures. optB88-vdW is close kin to rev-vdW-DF2, so their agreement shows little. RPBE has no dispersion, so it binds large fragments too weakly, to the slab and to each other. A star marks what is adsorbed. Energies are electronic, with no zero-point energy unless they say so. PET-MAD ran with D3 dispersion. The slab is Mo99, with its lowest 45 atoms held, in a cell of 1.67 nm² by 27.5 Å, with a dipole correction. Its k-mesh is 2×2 shifted for structures and 2×2 shifted for energies, which are extrapolated from a Gaussian smearing of 0.2 eV. Each energy had a search for lower electronic states. rev-vdW-DF2's also tested for a magnet, and the other methods have spin only where it found one. In a bond or a structure the slab's atoms are marked (s) and the layer's (l), and z is from the slab's highest atom under the layer alone. Atoms count as bonded within 1.22 times the sum of their covalent radii plus 0.1 Å, and hollows of different stacking aren't told apart. Wavenumbers are with the slab held still, so by the reduced mass the stretch of a bond to one of its atoms is too low, by up to about half where that atom is much the lighter. The layer is held still too, so the stretch of a heavy atom's bond to one of its light atoms can be several times too low. The layer's copies are spectators, and whatever the equation names is added to them. Every structure has that same count, which stay whole on the slab but are arranged anew, and its energy is taken against the layer alone, as its own search arranged it, which needn't be the lowest way. What is added can squeeze the spectators into the rest of a small cell, which can cost more than on a wide face at this coverage. Only a metal atom that is added, bare or in a complex, may bond to spectators, and not if one of its ligands is their like. Any other bond to one counts as another species, and so as another step. Whether such a layer would form, or last at a process's temperature, isn't tested here.", "the_layer_alone_in_rev-vdW-DF2": {"copies_by_their_bonds": {"N to 3 Mo": 4, "N to 2 Mo": 1}}, "known_errors": ["Against 9 binding energies of H, O and small molecules on Ru, Rh and Ir, derived from measurements, the mean absolute error was 0.33 eV (29% of the mean size) in rev-vdW-DF2, 0.49 (43%) in r²SCAN+rVV10, 0.33 (29%) in optB88-vdW and 0.29 (25%) in RPBE. In rev-vdW-DF2, all of them were too strong. RPBE's error is mostly that of NH₃ and two alkanes, which it binds too weakly or not at all. In rev-vdW-DF2, 7 differences between them of over 0.2 eV (0.61 on average) were 25% off, and 100% had the right sign. So rev-vdW-DF2 missed our pass mark (0.2 eV and 25%, with differences under 50% off and 85% right in sign). Trends between faces are barely tested. No measured case had a halogen, a precursor or a large ligand, or was on Mo or a compound.", "That check is of clean faces. Among spectators only two values were checked, water's binding among O on Ru and CO's barrier to burning among O on Rh (with 0.44 of a layer, against the measured 0.5), and the mean absolute error was 0.18 eV (20% of the mean size) in rev-vdW-DF2, 0.33 (37%) in r²SCAN+rVV10, 0.18 (21%) in optB88-vdW and 0.27 (30%) in RPBE. These are too few for a pass.", "A lower arrangement may exist. A fragment that is no step's reactant has seldom had such a start.", "Of 161 random states and tops on covered faces, a search twice as long from another seed found one lower by over 0.1 eV for 29 (18%), by 1.12 eV at most, and only a higher one for 25. It found one for 1 of the 2 that had none.", "In 14 random cases with no spin in the narrower cells, VASP's r²SCAN+rVV10 gave the saddles' heights over their two ends within 0.008 eV of this program's on average (1.0% of their mean size), and 0.04 eV at worst."], "search": "The learned potential PET-MAD relaxed 65 starts, and then 32 changes to the lowest. Another learned potential relaxed the lowest again. DFT relaxed 4 of the proposed structures.", "reaction": "CH3OH(g) → CH3OH*", "its_energy_eV": {"covered": {"rev-vdW-DF2": -0.87, "r²SCAN+rVV10": -1.05, "optB88-vdW": -0.95, "RPBE": 0.01, "range": "1.06 eV, 147% of their mean size (0.18 eV without RPBE)", "signs": "too near zero to tell"}, "clean": {"rev-vdW-DF2": -1.04, "r²SCAN+rVV10": -1.2, "optB88-vdW": -1.05, "RPBE": -0.45}}, "rise_from_the_clean_face_eV": {"rev-vdW-DF2": 0.16, "r²SCAN+rVV10": 0.15, "optB88-vdW": 0.1, "RPBE": 0.46, "range": "0.36 eV, 166% of their mean size (0.06 eV without RPBE)", "signs": "agree"}, "in_rev-vdW-DF2": {"bonded": "O to 1 Mo", "bonded_on_the_clean_face": "O to 2 Mo", "bonds_to_the_slab_Å": {"O5–Mo(s)": [2.25]}, "own_bonds_Å": {"C1–H2": 1.1, "C1–H3": 1.09, "C1–H4": 1.1, "C1–O5": 1.45, "O5–H6": 1.0}, "bader_charge_e": -0.06, "bader_charges_e": {"C1": 0.43, "H2": 0.04, "H3": 0.03, "H4": 0.03, "O5": -1.13, "H6": 0.54}, "work_function_eV": {"the_layer_alone": 3.45, "with_it": 3.22}, "wavenumbers_cm-1": "105 127 159 203 218 292 531 931 1042 1120 1258 1404 1433 1440 2960 3043 3062 3146", "to_the_nearest_spectators_Å": ["H6–H(l) 2.23", "H3–H(l) 2.41", "H2–H(l) 2.45"], "structure_Å": "C1 0.00 0.00 2.94; H2 0.68 0.83 2.73; H3 0.55 -0.84 3.37; H4 -0.80 0.31 3.62; O5 -0.58 -0.48 1.70; H6 -1.10 0.23 1.22; Mo(s) 0.68 -1.05 -0.08; H(l) -1.96 2.00 2.27; H(l) 1.65 -2.54 2.06; H(l) 2.90 -0.17 3.01"}, "notes": ["Some of the clean face's values are from a cell of another width."], "run_times": ["a search for a fragment's layers with the learned potential PET-MAD (225 atoms): 6,111 s on 16 vCPUs (AMD EPYC).", "anneals by molecular dynamics, and relaxations with a learned potential, and not DFT (169 atoms): 160 s on one shared H100.", "relaxations with a learned potential, and not DFT, 2 runs (169 to 175 atoms): 2 to 3 s each on one shared H100.", "rev-vdW-DF2 relaxation of a slab in our DFT code, 9 runs (169 to 175 atoms): 235 to 960 s each on 16 vCPUs (AMD EPYC, Intel Xeon).", "rev-vdW-DF2 single point on a slab in our DFT code, with a search for lower electronic states, 4 runs (169 to 175 atoms): 89 to 1,796 s each on 16 vCPUs (AMD EPYC, Intel Xeon).", "a search for a fragment's poses with the learned potential PET-MAD (105 atoms): 168 s on 16 vCPUs (Intel Xeon).", "a search for a fragment's poses among spectators with the learned potential PET-MAD (175 atoms): 1,211 s on 16 vCPUs (Intel Xeon).", "r²SCAN+rVV10 single point on a slab in our DFT code, with a search for lower electronic states, 2 runs (169 to 175 atoms): 430 to 481 s each on 16 vCPUs (AMD EPYC, Intel Xeon).", "optB88-vdW single point on a slab in our DFT code, with a search for lower electronic states, 2 runs (169 to 175 atoms): 103 to 254 s each on 16 vCPUs (AMD EPYC, Intel Xeon).", "RPBE single point on a slab in our DFT code, with a search for lower electronic states, 2 runs (169 to 175 atoms): 87 to 276 s each on 16 vCPUs (Intel Xeon).", "rev-vdW-DF2 force constants of an adsorbate by finite differences in our DFT code (175 atoms): 2,164 s on 16 vCPUs (Intel Xeon)."]}